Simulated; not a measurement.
{"formula": "LaFe2AsN", "space_group": "Cmcm", "property": "surface energy and work function", "of": {"face": "(0 0 1)", "terminations": ["Fe, with N at 0.34 Å beneath it as cut", "LaAs, with Fe at 1.52 Å beneath it as cut"]}, "method": {"name": "r²SCAN on a slab", "program": "dft", "known_error": "In our r²SCAN tests on four faces of Fe and Ni, work functions were 0.25 to 1.0 eV too low, and Fe's mean surface energy matched measurement; other magnets' are untested."}, "notes": ["The slab was started in the crystal's magnetic order, and no other was tried at the face.", "The surface stress is rough: in our test on one face of a metal, it went from 0.8 to 1.9 N/m with the mesh and the thickness.", "The moments are sizes, for each element's outermost atoms, however deep those lie. Each is within a sphere whose radius is about 0.4 of its atom's shortest bond, so a change in that bond at the face changes the value by that alone.", "The cut breaks 19.3 La–Fe (3.23 to 3.35 Å), 14.4 Fe–As (2.45 to 2.51 Å), 9.6 La–N (2.67 Å) and 4.8 La–La (3.82 Å) bonds per nm², for the two new faces together.", "The slab's two sides differ, so its energy and stress are their means, and any pair of numbers is in the order of the terminations.", "The slab is bare and stoichiometric. A learned potential (PET-OMat) chose its cut and starting positions, from which r²SCAN relaxed it, with its middle held. A reconstruction may have been missed, and no other thickness was tried.", "The remaining notes are on the crystal's structure and ground state.", "r²SCAN can give a metal moments that are too large, or that the real one lacks, and can choose the wrong order."], "structure": {"cell": {"a": 3.733, "b": 11.124, "c": 7.448}, "sites": [["La", "4c", 0, 0.4615, 0.25], ["Fe", "8f", 0, 0.1702, 0.0452], ["As", "4c", 0, 0.7333, 0.25], ["N", "4a", 0, 0, 0]], "relaxed_in": "r²SCAN", "starting_structure": "a calculated one from the Materials Project", "slab": {"atoms": 40, "thickness_A": 14.9, "surface_cell": {"a": 3.73, "b": 11.12, "gamma": 90.0}}}, "values": {"mean_surface_energy_J_per_m2": 1.47, "work_function_eV": [4.18, 2.89], "mean_tensile_surface_stress_averaged_over_directions_N_per_m": 1.2, "outer_atoms_move_out_from_slab_middle_A": [{"Fe": -0.04}, {"La": -0.15, "As": 0.11}], "moment_within_spheres_of_topmost_atoms_μB": [{"Fe": 2.76}, {"Fe": 2.76}], "their_moment_within_spheres_in_the_crystal_μB": [{"Fe": 2.6}, {"Fe": 2.6}]}, "ground_state": {"method": "r²SCAN", "program": "dft", "energy_above_hull_meV_per_atom": 3, "magnetic_order": "antiferromagnetic"}, "notes_on_the_results": {"notes": ["Another cut of this face gives 1.69 J/m²."]}, "run_times": {"this_property": ["The learned potential PET-OMat, first guess at the structure, which DFT may not use (20 atoms): 12 s on 4 vCPUs (AMD EPYC).", "The learned potential PET-OMat, screening and relaxations of candidate slabs, 4 runs: from 40 s to 3.1 min (both of those: at most 96 atoms, 1 face) on 16 vCPUs, summing to 8.6 min.", "r²SCAN relaxation in a fixed cell (100 atoms, 16 k-points, spin-polarised, cell with vacuum, 6 steps): 6.1 min on 32 vCPUs (AMD EPYC).", "r²SCAN relaxation in a fixed cell, 3 runs (spin-polarised, cell with vacuum, 6 steps): from 3.2 min (60 atoms, 20 k-points) to 6.3 min (40 atoms, 40 k-points) on 16 vCPUs (AMD EPYC), summing to 14 min.", "r²SCAN single point (100 atoms, 30 k-points, spin-polarised, cell with vacuum): 6.5 min on 32 vCPUs (AMD EPYC).", "r²SCAN single point, 6 runs (spin-polarised): from 44 s (20 atoms, 675 k-points) to 4.7 min (40 atoms, 75 k-points, cell with vacuum) on 16 vCPUs (AMD EPYC), summing to 17 min.", "Together these used 17 vCPU-hours.", "These runs were for 4 cuts of its faces together."]}}